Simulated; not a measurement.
{"formula": "KHCO3", "space_group": "P2_1/c", "property": "orbital make-up of the electronic states", "method": {"name": "r²SCAN+rVV10, with Löwdin's projections of the states", "program": "our DFT code", "known_error": "In our tests on 61 crystals, our DFT code and VASP agreed within 0.05 eV on a centre and 1 point on a share nine times in ten, but another choice of orbitals often changes a share by 10 to 60% of itself, and typically moves a centre by 0.1 eV, or by 0.3 for an early metal's d and 0.7 for a metal's p."}, "notes": ["Our DFT code projects the states on free atoms' orbitals, made orthogonal by Löwdin's method, and our own script averages over energy, so counts and shares are approximate.", "A shell's centre is the mean energy of the middle 80% of its filled states, over all its element's atoms, and its marks are the means around their 10% and 90% points. Its count includes its share of the bonds, so a formally empty shell has one too.", "What a shell has below the lowest energy that is counted, as in the 2s bands of N, O and F, is left out, so its count can be short.", "Energies are from the valence-band top, and states are counted down to −12 eV, or −17 for K 3p. A shell may have gaps between its marks, so its centre is a mean and needn't be a level. Weight in a distant band can pull a mark far out, and the centre too.", "The shares of the highest filled and the lowest empty state are means over any states that are degenerate with them. Those within 0.3 eV can differ, since a flatter band nearby can outweigh that state.", "The remaining notes are on the crystal's structure and ground state.", "The gap in r²SCAN+rVV10 is typically 20 to 30% too narrow, by our tests."], "caution": "Some of these results are doubtful; see the notes after them.", "values": {"filled_shells": {"K 3p": {"electrons_per_atom": 6.0, "centre_eV": -11.19, "lower_mark_eV": -11.4, "upper_mark_eV": -11.0}, "H 1s": {"electrons_per_atom": 0.4, "centre_eV": -8.28, "lower_mark_eV": -9.6, "upper_mark_eV": -3.7}, "C 2p": {"electrons_per_atom": 1.5, "centre_eV": -5.77, "lower_mark_eV": -8.3, "upper_mark_eV": -4.8}, "O 2p": {"electrons_per_atom": 4.8, "centre_eV": -3.11, "lower_mark_eV": -7.7, "upper_mark_eV": -0.6}}, "shares_within_0.3_eV_of_the_valence_band_top_percent": {"O 2p": 98, "the rest": 1}, "shares_within_0.3_eV_of_the_conduction_band_bottom_percent": {"C 2p": 19, "O 2p": 12, "H 1s": 3, "the rest": 65}, "shares_of_the_highest_filled_state_percent": {"O 2p": 99, "the rest": 1}, "shares_of_the_lowest_empty_state_percent": {"H 1s": 5, "C 2p": 3, "O 2p": 3, "the rest": 89}}, "structure": {"cell": {"a": 3.62, "b": 5.572, "c": 14.984, "beta": 105.48}, "sites": [["K", "4e", 0.0364, 0.0363, 0.166], ["H", "4e", 0.4818, 0.6948, 0.014], ["C", "4e", 0.3761, 0.5266, 0.1182], ["O", "4e", 0.2816, 0.5473, 0.1923], ["O", "4e", 0.4213, 0.7328, 0.0748], ["O", "4e", 0.4321, 0.1703, 0.5816]], "relaxed_in": "r²SCAN+rVV10", "starting_structure": "a measured one, of the deuterated compound, from the Crystallography Open Database"}, "ground_state": {"method": "r²SCAN+rVV10", "program": "our DFT code", "energy_above_hull_meV_per_atom": 0, "magnetic_order": "none"}, "notes_on_the_results": {"notes": ["The highest energy at which K 3p holds most of the states is −10.94 eV, and the next band begins 1.30 eV above that.", "The rest of the states lies in shells that aren't named, such as most elements' outer s, or in no orbital, as between the atoms. At the conduction-band bottom it is so large that the named shells are a poor description. Most metals' empty p shells aren't projected on, so their neighbours' counts and shares take in part of that weight.", "The remaining notes are on the crystal's structure and ground state.", "Its volume ends 5% smaller than in the measured structure from which it began. The calculation leaves out thermal and zero-point expansion."]}, "run_times": {"this_property": ["Our DFT code, r²SCAN+rVV10 single point with density of states (24 atoms, 105 k-points, 600-point k-mesh for the density of states): 36 s on 16 vCPUs (AMD EPYC)."]}}